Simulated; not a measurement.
{"formula": "YCu2F8", "space_group": "I422", "property": "optical response and colour of a metal", "method": {"name": "r²SCAN", "program": "dft", "known_error": "In our tests on 21 metals, its reflectance near 633 nm missed the measured one by 4 percentage points in the median, but by 19 to 28 in copper, TiN and AuAl₂, and in an earlier test by 38 in VN."}, "notes": ["The spectrum is that of independent particles, without local fields or spin–orbit coupling. The free electrons' damping isn't calculated, but taken as 0.1 eV. The transitions between bands are smeared by 0.1 eV, and their lifetimes, which would smooth peaks and dips, are left out.", "A reflectance is a flat surface's at normal incidence, and the colour is that of its mirror reflection in daylight. They and ε are means over polarisations. The film is free-standing and has that mean ε, and the sunlight is AM1.5G. The sphere is far smaller than the wavelength, and a value for a range is a mean over photon energy.", "These are the figures of the magnetic order that is given, and can change much with that order. The plasma energy and colour can be far off if the moments are false.", "The lowest plasmon is taken as the first energy at which ε₁ rises through zero with an ε₂ under 2, or under 5 if that zero is sharp. The strongest peak of energy loss can lie far higher.", "The remaining notes are on the crystal's structure and ground state.", "Without a U, r²SCAN can turn an insulating oxide or halide with moments into a metal.", "r²SCAN can give a metal moments that are too large, or that the real one lacks, and can choose the wrong order."], "caution": "The crystal's structure or ground state is in some doubt; see the notes after the results.", "structure": {"cell": {"a": 5.345, "c": 10.095}, "sites": [["Y", "2a", 0, 0, 0], ["Cu", "4d", 0, 0.5, 0.25], ["F", "16k", 0.1596, 0.3146, 0.8749]], "relaxed_in": "r²SCAN", "starting_structure": "a calculated one from the Alexandria database"}, "values": {"unscreened_plasma_energy_of_free_electrons_eV": 0.77, "least_unscreened_plasma_energy_over_polarisations_eV": 0.67, "polarisation_of_plasmon_and_onset": "along c", "lowest_plasmon_eV": 0.86, "interband_onset_eV": null, "width_of_clear_window_above_plasmon_eV": 1.57, "reflectance_percent": {"450 nm": 7, "550 nm": 8, "633 nm": 6, "650 nm": 6}, "permittivity_at_633_nm": {"ε1": 2.8, "ε2": 0.1}, "interband_ε2": {"0.5 eV": 0.06, "0.75 eV": 0.0, "1 eV": 0.01, "1.25 eV": 0.2, "1.5 eV": 0.52, "2 eV": 0.11, "3 eV": 0.46, "5 eV": 1.8}, "colour_CIELAB": {"L*": 33, "a*": -4, "b*": 1, "C*": 4}, "sunlight_absorbed_by_an_opaque_piece_percent": 91, "daylight_through_a_10_nm_film_percent": 95, "width_of_hyperbolic_range_eV": 0.34, "absorption_of_a_small_sphere_in_water_um2_per_um3": {"400 to 700 nm": 2.7, "700 to 1350 nm": 1.1}, "mean_interband_ε2_from_800_to_2500_nm": 0.14}, "ground_state": {"method": "r²SCAN", "program": "dft", "energy_above_hull_meV_per_atom": 93, "magnetic_order": "ferromagnetic", "kind_of_order_is_decided_in_this_method": false}, "notes_on_the_results": {"notes": ["The free electrons' plasma energy is 0.77 eV (0.7 across c and 1.0 along c). The plasmon is given for light polarised along c, where the crystal conducts best. With the transitions between bands, the lowest plasmon lies at 0.86 eV, where that polarisation's ε₁ rises through zero and ε₂, with the free electrons' part, is 0.14. By axis, the lowest plasmons are: 0.47 eV across c and 0.86 eV along c.", "Up to 8 eV, the mean ε₂ of the transitions between bands has 5 peaks, of which the lowest in energy and the most prominent are 0.53 at 1.4 eV, 0.71 at 2.6 eV, 2.8 at 4.7 eV and 2.1 at 5.7 eV. For light polarised along c, the ε₂ of the transitions between bands is already over 1 at 0.3 eV, the lowest energy that is looked at, so no onset is given. But it falls under 1 higher up. Counting only energies below 5 eV, it stays there longest from 0.39 eV, and that stretch ends at 2.43 eV. It stays under 1 from the plasmon up to 2.43 eV, which is a clear window of 1.57 eV.", "Between 0.5 and 5 eV, a small sphere of it in water absorbs with its most prominent peak at 0.61 eV, where its cross-section for each volume is 55 μm² per μm³ and ε is −3.5 + 0.40i for the polarisation that absorbs most. The sphere's plasmon needs ε₁ near −3.5 and a small ε₂.", "From 0.50 eV to 0.84 eV the crystal is hyperbolic: ε₁ is negative for one polarisation and positive for another, and in both larger in size than ε₂. The loss matters least at 0.65 eV, where ε is 1.4 + 0.16i across c and −2.7 + 0.32i along c. Its lower end is set by the positive ε₁, and just beyond it ε is 0.25 + 0.36i across c. Its upper end is set by the negative ε₁, and just beyond it ε is −0.12 + 0.15i along c.", "The remaining notes are on the crystal's structure and ground state.", "The magnetic order is undecided, since the lowest states are too close to rank with confidence.", "The ground state's Fermi level lies about 0.3 eV above a gap of about 0.4 eV, with 1 electron between them for every 11 atoms, and about 0.2 eV below a gap of about 0.9 eV, with 1 hole between them for every 11 atoms."]}, "run_times": {"this_property": ["r²SCAN single point with independent-particle optics (11 atoms, 1,024 k-points, 51 empty bands, spin-polarised): 11 min on 16 vCPUs (AMD EPYC)."]}}